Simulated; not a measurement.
{"formula": "SnS", "space_group": "Pnma", "property": "point defect", "of": {"defect": "In on Sn's site"}, "method": {"name": "HSE06 supercell at one k-point, with the atoms held where r²SCAN+rVV10 left them after a search in PBEsol, and corrected for its size", "program": "VASP 6.6.1, with our DFT code for the band gap and the permittivities, our DFT code for the step to the valence-band top, and pydefect 0.10.1 for the correction", "known_error": "Twenty donors' levels were 0.13 eV from measured ones on average, but the eight deeper than 0.1 eV were 0.3 off and the worst 1.2. Any check of this hybrid's levels against measurement, here or in the notes, used r²SCAN's step from the supercell's highest filled level to the valence-band top. None was repeated with the hybrid's own step, which is used here. That step is calculated in our DFT code, and is taken to be the same in VASP. At its one k-point the perfect supercell has relaxed to a structure that differs by 0.10 Å (root mean square) from the crystal's own cell. The band edges are that cell's, and the supercell's may differ, so the levels' places in the gap are less sure."}, "notes": ["Charges from +1 to −1 were calculated, in a supercell of 48 atoms whose images lie 9.7 Å apart. There, at one mean-value k-point, away from Γ, VASP relaxed seven defect structures with PBEsol, and then, with r²SCAN+rVV10, the best at each charge that the defect held. A relaxation stops, often at its first step in the second functional, once it is predicted to gain under 4 meV more in the first or 8 meV in the second, and that gain is counted. One that runs out of steps may have up to 50 meV left. The size correction (after Kumagai and Oba) uses a static permittivity of 23 to 33 by axis.", "Only the nearest neighbours are listed, so longer bonds may be left out."], "caution": "Some of these results are doubtful; see the notes after them.", "structure": {"cell": {"a": 11.176, "b": 3.956, "c": 4.444}, "sites": [["Sn", "4c", 0.1186, 0.25, 0.1289], ["S", "4c", 0.3501, 0.25, 0.0154]], "relaxed_in": "r²SCAN+rVV10", "starting_structure": "a measured one from the Crystallography Open Database"}, "values": {"host_band_gap_eV": 1.18, "stable_charges": [1, 0, -1], "transition_levels": [{"charges": "+1/0", "above_valence_band_eV": 0.16, "below_conduction_band_eV": 1.02}, {"charges": "0/-1", "above_valence_band_eV": 0.29, "below_conduction_band_eV": 0.88}]}, "ground_state": {"method": "r²SCAN+rVV10", "program": "our DFT code", "energy_above_hull_meV_per_atom": 0, "magnetic_order": "none"}, "notes_on_the_results": {"notes": ["VASP then ran HSE06 on three of the defect's structures and on the perfect cell, with the atoms held. Those are the states that were stable in r²SCAN or might become so, and the hybrid hasn't tested any other charge. The valence-band top is the perfect cell's highest level, moved by HSE06's own step from its k-point to the true top, and the gap of 1.2 eV is HSE06's by our DFT code. These values leave out spin–orbit coupling, which narrows the ground state's gap by 0.02 eV. The step from the perfect cell's highest filled level to the valence-band top is 0.44 eV, by two HSE06 runs in our DFT code on r²SCAN+rVV10's structures: the perfect supercell at its one k-point, and the crystal's own cell on a k-mesh. Having only one k-point shifts that level, usually downwards through the exact exchange, and counting the step from it cancels that error.", "As the Fermi level rises through the gap, the defect's charge goes from +1 to 0, then −1. (+1/0) lies 0.16 eV above the valence-band top and 1.02 eV below the conduction-band bottom. (0/−1) lies 0.29 eV above the valence-band top and 0.88 eV below the conduction-band bottom.", "Counting from the valence-band top, the study from r²SCAN+rVV10's energies, in the same gap, has (+1/0) at 0.14 eV; (0/−1) at 0.32 eV.", "At a charge of −1, it has 6 S at 2.81 to 3.32 Å and 1 Sn at 3.42 Å, where Sn had 6 S at 2.64 to 3.39 Å and 1 Sn at 3.50 Å. At a charge of 0, with one unpaired electron and 44% of the atoms' spin on one In, it has 3 S at 2.62 to 2.66 Å, where Sn had 3 S at 2.64 Å. At a charge of +1, it has 5 S at 2.51 to 3.06 Å, where Sn had 3 S at 2.64 Å, and lies 0.4 Å off the site.", "The charge 0 is stable by only 0.06 eV, which is within this method's error, so it may not be stable at all.", "The remaining notes are on the crystal's structure and ground state.", "At its size, the gap in r²SCAN+rVV10 is typically 20 to 40% too narrow, by our tests, and can be under half the real one."]}, "run_times": {"this_property": ["Our DFT code, r²SCAN single point, 2 runs (8 atoms): 4 s (50 k-points) and 9 s (210 k-points) on 4 vCPUs (Intel Xeon 6975P-C).", "Our DFT code, r²SCAN single point with band energies, 5 runs (8 atoms): from 5 s (50 k-points, bands at 6 k-points) to 11 s (50 k-points, bands at 35 k-points) on 4 vCPUs, summing to 38 s.", "Our DFT code, HSE06 single point with band energies (8 atoms, 72 k-points, bands at 8 k-points): 2.0 min on 16 vCPUs (AMD EPYC).", "Our DFT code, r²SCAN DFPT Γ-point phonons, permittivity and Born charges with their ground state (8 atoms, 120 k-points, 360-point k-mesh for the density and further k-points of its own for the field's response): 6.5 min on 4 vCPUs (Intel Xeon Platinum 8488C).", "pydefect, finite-size charge corrections, 8 runs: 2 to 3 s each on 4 vCPUs (AMD EPYC), summing to 20 s.", "Our DFT code, HSE06 single point of the perfect supercell for the step to the valence-band top (48 atoms, 1 k-point): 14 s on 16 vCPUs (Intel Xeon).", "Our DFT code, HSE06 single point with band edges for the step to the valence-band top (8 atoms, 126 k-points): 14 s on 16 vCPUs (Intel Xeon).", "Its runs, timed or not, include those on the perfect crystal, and the semilocal search for the defect's structures."]}}